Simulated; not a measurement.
{"formula": "Cs3Mo2I9", "space_group": "P6_3/mmc", "property": "magnetic ordering temperature, exchange couplings and magnons", "method": {"name": "r²SCAN+U+rVV10 (U = 2.7 eV on Mo) fit to collinear orders' energies, with a classical Monte Carlo", "program": "The DFT code and UppASD 6.0.2", "known_error": "On oxides and fluorides with a U it was mostly too low, and came within a quarter of the measured ordering temperature for 7 of 9 in our first test but only 1 of 11 in a second, where it gave 0.1 to 2 times the measured one, and it was far too high for a ferromagnetic iodide."}, "notes": ["These values belong to the calculated collinear order, which may well not be the real one, and another order would have others.", "The couplings are from the energies of collinear orders, with the relaxed crystal held. 8 runs were made, in cells of up to 56 atoms. The k-meshes have 6 to 18 points.", "The Curie–Weiss temperature is much rougher than an ordering temperature, and can have the wrong sign where couplings compete.", "A coupling's neighbours are the number of such pairs that an atom of its first site has, on average.", "With the same couplings, quantum spins S would have mean-field and Curie–Weiss temperatures (S + 1)/S times as large as these classical ones.", "With a U the couplings and magnons may still be too strong. Classical spins order too low, which can hide that in the temperature.", "The values leave out spin–orbit coupling.", "The remaining notes are on the crystal's structure and ground state.", "r²SCAN+U+rVV10 can choose the wrong magnetic order, or give one to a crystal that really has none."], "caution": "Some of these results are doubtful; see the notes after them.", "structure": {"cell": {"a": 8.124, "c": 20.361}, "sites": [["Cs", "2b", 0, 0, 0.25], ["Cs", "4f", "1/3", "2/3", 0.0709], ["Mo", "4f", "1/3", "2/3", 0.663], ["I", "6h", 0.5035, 0.007, 0.25], ["I", "12k", 0.169, 0.338, 0.5872]], "relaxed_in": "r²SCAN+U+rVV10 (U = 2.7 eV on Mo)", "starting_structure": "a measured one from the Crystallography Open Database"}, "values": {"neel_temperature_K": null, "mean_field_temperature_K": 113, "curie_weiss_temperature_K": -129, "model_keeps_the_order": null, "magnon_bandwidth_meV": null, "mean_spins_with_what_they_induce_μB": {"Mo": 3.0}, "chief_couplings": [{"pair": "Mo–Mo", "distance_Å": 3.54, "neighbours": 1, "spins": "opposed", "J_meV": -26.9}, {"pair": "Mo–Mo", "distance_Å": 8.13, "neighbours": 3, "spins": "67% opposed", "J_meV": -0.8}, {"pair": "Mo–Mo", "distance_Å": 8.13, "neighbours": 6, "spins": "67% opposed", "J_meV": -0.7}]}, "ground_state": {"method": "r²SCAN+U+rVV10", "program": "dft", "energy_above_hull_meV_per_atom": 0, "magnetic_order": "antiferromagnetic"}, "notes_on_the_results": {"notes": ["They are fitted to E = −Σ J e·e over pairs of unit vectors, so a positive J favours parallel spins. There are 3 couplings, out to 8.1 Å, which take in those of longer bonds. The fit misses the energies by 0.16 meV per spin, where those energies span 31 meV per spin.", "All of one atom's couplings add up to: Mo +29.1 meV. In such a sum each counts as positive where it favours this order. In the model, parallel spins lie 31 meV per spin above this order, with the structure held.", "Cooled in UppASD, the model ends in a spiral or canted state, 0.06 meV per spin below this order. That gain is 0.4% of the cooled state's energy. In that state the Mo–Mo pairs at 8.13 Å that are parallel in this order have a mean cosine of −0.92, and the Mo–Mo pairs at 8.13 Å that are opposed in this order have a mean cosine of −0.08. The gain is under twice what the fit misses its own energies by, so it doesn't show which state is really lower.", "In a classical Monte Carlo (UppASD) the cooled state orders at 5.6 K, against 113 K in mean field. Since that state isn't the collinear order that was calculated, only the mean-field figure, which is nearly the same for both, is given as a value. Many other orders have almost the same energy, and the order in which the simulated sample began may only be frozen in, so the Monte Carlo's figure is an upper bound.", "The remaining notes are on the crystal's structure and ground state.", "A U works against bonds between atoms of Mo or W, and favours moments in their place. In this crystal, atoms of Mo or W have moments, and their polyhedra share edges or faces. Not all such neighbours really bond. But if these do, their moments, their couplings and the gap may be false, and a form with shorter bonds may be more stable.", "The ground state's band edges weren't searched for again with spin–orbit coupling, so its gap with that may be too wide.", "The gap in r²SCAN+U+rVV10 may be too narrow, but a U on Mo or W can also open a gap in a crystal that is really a metal."]}, "run_times": {"this_property": ["r²SCAN+U+rVV10 single point, 8 runs (spin-polarised): from 20 s (56 atoms, 6 k-points) to 65 s (28 atoms, 18 k-points) on 16 vCPUs, summing to 5.6 min.", "UppASD, classical Heisenberg Monte Carlo temperature scan with the model's ground state (8 spins and 40 couplings per cell, supercells of some thousands of spins): 27 s on 16 vCPUs (AMD EPYC).", "Together these used 97 vCPU-minutes."]}}